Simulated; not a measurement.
{"formula": "BaHfSi3O9", "space_group": "P-6c2", "property": "elastic stiffness", "method": {"name": "r²SCAN, from the stresses under strains of about 1% with the atoms relaxed, at 0 K", "program": "dft", "known_error": "In our tests of r²SCAN on semiconductors and insulators without moments, the bulk modulus was typically 6% from the measured one (167 crystals), and the shear modulus 4%, mostly too high (57)."}, "notes": ["The constants are the independent ones, in Voigt's notation, with x along a and y in the plane of a and b.", "The first three moduli are a polycrystal's, as Hill's means of Reuss's and Voigt's bounds, and they give the sound speeds and the Debye temperature. The hydrostatic bulk modulus is a single crystal's, in the limit of zero pressure. The minimum conductivity is Cahill's estimate of what vibrations alone would carry in the same solid fully disordered, at high temperature, and isn't the crystal's.", "An elastically stable crystal can still have unstable vibrations.", "The values leave out spin–orbit coupling.", "The remaining notes are on the crystal's structure and ground state.", "The gap in r²SCAN is typically 20 to 30% too narrow, by our tests."], "structure": {"cell": {"a": 6.772, "c": 10.021}, "sites": [["Ba", "2a", 0, 0, 0], ["Hf", "2c", "1/3", "2/3", 0], ["Si", "6k", 0.4443, 0.0529, 0.25], ["O", "6k", 0.4202, 0.2827, 0.25], ["O", "12l", 0.0869, 0.4081, 0.1165]], "relaxed_in": "r²SCAN", "starting_structure": "a calculated one from the Materials Project"}, "values": {"bulk_modulus_GPa": 112, "shear_modulus_GPa": 53.9, "young_modulus_GPa": 139, "poisson_ratio": 0.29, "elastically_stable": true, "elastic_constants_GPa": {"C11": 177, "C12": 68.4, "C13": 81.0, "C33": 196, "C44": 54.4}, "density_g_per_cm3": 4.54, "hydrostatic_bulk_modulus_GPa": 112, "bulk_modulus_bounds_GPa": [112, 112], "shear_modulus_bounds_GPa": [53.9, 53.9], "universal_anisotropy_index": 0.01, "bulk_over_shear_modulus": 2.08, "young_moduli_along_x_y_z_GPa": [135, 135, 143], "linear_compressibilities_along_x_y_z_per_TPa": [3.29, 3.29, 2.38], "longitudinal_sound_speed_km_per_s": 6.36, "transverse_sound_speed_km_per_s": 3.45, "mean_sound_speed_km_per_s": 3.85, "debye_temperature_K": 473, "minimum_lattice_thermal_conductivity_W_per_m_K": 1.3}, "ground_state": {"method": "r²SCAN", "program": "dft", "energy_above_hull_meV_per_atom": 0, "magnetic_order": "none"}, "run_times": {"this_property": ["r²SCAN relaxation in a fixed cell for the elastic constants, 5 runs (28 atoms, 75 k-points): from 14 s (3 steps) to 60 s (6 steps) on 16 vCPUs (AMD EPYC), summing to 3.0 min."]}}